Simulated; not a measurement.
{"formula": "Bi2Te2Se0.4S0.6", "space_group": "R-3m", "property": "random alloy", "of": {"alloy": "Bi2Te2Se1-xSx", "x": 0.6}, "method": {"name": "r²SCAN+rVV10 on a special quasirandom cell of 75 atoms, at 0 K and without the entropy of mixing; the gap is HSE06's without spin–orbit coupling, self-consistent on one k-point, plus what a dense mesh adds in the end members, and with degenerate band edges averaged", "program": "The DFT code, and icet 4.0 for the arrangement", "known_error": "In our tests on 56 compounds of Tl, Pb or Bi, HSE06 without spin–orbit coupling missed the measured gap by 0.5 eV on average, and was usually too wide; in 15 alloys, mostly of tetrahedral semiconductors, its bowing was 0.2 eV off on average."}, "notes": ["The cell has only 15 shared sites, so it is a rough stand-in for a random alloy.", "The distances are means over each shared site's 6 nearest atoms.", "Our list of phases has no other structure of this formula, so none was compared."], "structure": {"cell": {"a": 4.276, "c": 30.624}, "sites": [["Bi", "6c", 0, 0, 0.3914], ["Te", "6c", 0, 0, 0.2176], [{"Se": 0.4, "S": 0.6}, "3a", 0, 0, 0]], "relaxed_in": "r²SCAN+rVV10", "starting_structure": "one between the relaxed Bi2Te2Se and Bi2Te2S, both begun in the structure of Bi2Te2Se, which is a calculated one from the Materials Project"}, "values": {"band_gap_eV": 0.73, "band_gap_with_spin_orbit_eV": null, "gap_type": "direct", "valence_top_at": "Γ", "conduction_bottom_at": "Γ", "bowing_at_this_x_eV": 0.08, "end_members_gaps_in_this_structure_eV": {"Bi2Te2Se": 0.71, "Bi2Te2S": 0.78}, "mixing_energy_meV_per_atom": 1.9, "interaction_parameter_eV_per_shared_site": 0.039, "formation_energy_eV_per_atom": -0.34, "density_g_per_cm3": 7.44, "volume_Å3_per_atom": 32.33, "volume_above_vegards_law_percent": -0.2, "mean_nearest_neighbour_distances_Å": {"Bi–Se": 3.07, "Bi–S": 3.02}}, "ground_state": {"method": "r²SCAN+rVV10", "program": "dft", "energy_above_hull_meV_per_atom": 2}, "notes_on_the_results": {"notes": ["The gap with spin–orbit coupling has no value, since the coupling may have inverted r²SCAN+rVV10's bands, whose gap is 0.55 eV without it. Taken as it stands, the coupling's change of −0.32 eV would give 0.41 eV.", "The structure is the supercell's average, in Bi2Te2Se's symmetry, and the atoms lie up to 0.08 Å from its sites. A learned potential took the relaxation's first steps, and DFT finished it.", "The formation energy is relative to rhombohedral Bi, trigonal Te, orthorhombic S₈ and trigonal Se."]}, "run_times": {"this_property": ["r²SCAN+rVV10 single point, 5 runs (5 atoms): from 4 s (64 k-points, spin-polarised) to 9 s (120 k-points) on 4 vCPUs (AMD EPYC), summing to 32 s.", "r²SCAN+rVV10 relaxation, 2 runs (5 atoms, 121 k-points, 7 steps): 9 to 13 s each on 4 vCPUs (AMD EPYC).", "r²SCAN+rVV10 relaxation, 3 runs: from 5 s (5 atoms, 338 k-points, 5 steps) to 2.8 min (75 atoms, 2×2×2 k-mesh, 7 steps) on 16 vCPUs (AMD EPYC), summing to 3.0 min.", "r²SCAN+rVV10 single point with band energies, 6 runs (5 atoms): from 6 s (169 k-points, bands at 3 k-points) to 12 s (147 k-points, bands at 88 k-points) on 4 vCPUs (AMD EPYC), summing to 50 s.", "r²SCAN+rVV10 single point with band energies (75 atoms, 1 k-point, bands at 4 k-points): 52 s on 16 vCPUs (AMD EPYC).", "r²SCAN+rVV10+SOC single point with band energies, 3 runs (5 atoms): from 7 s (100 k-points, bands at 9 k-points) to 13 s (15 k-points, bands at 4 k-points) on 4 vCPUs (AMD EPYC), summing to 32 s.", "r²SCAN+rVV10+SOC single point with band energies, 2 runs: 6 s (5 atoms, 100 k-points, with a search for the band edges over many further k-points) and 80 s (75 atoms, 1 k-point, bands at 1 k-point) on 16 vCPUs (AMD EPYC).", "The learned potential PET-MAD, first guess at the structure, which DFT may not use (5 atoms): 16 s on 4 vCPUs (AMD EPYC).", "The learned potential PET-MAD, relaxations of the shaken end members, with the choice of their supercell (75 atoms): 84 s on 4 vCPUs (AMD EPYC).", "HSE06 single point with band energies, 4 runs (5 atoms, bands at 4 k-points): from 17 s (15 k-points) to 26 s (100 k-points) on 16 vCPUs (AMD EPYC), summing to 86 s.", "icet and the learned potential PET-MAD, search for a special quasirandom structure, and its relaxation to start DFT from (75 atoms): 75 s on 4 vCPUs (AMD EPYC).", "HSE06 single point with unfolded bands (75 atoms, 1 k-point, bands at 2 k-points): 18 min on 32 vCPUs (AMD EPYC).", "Together these used 12 vCPU-hours.", "Of these, the runs added for a random alloy's supercell (methods run: r²SCAN+rVV10, a learned potential, HSE06, r²SCAN+rVV10+SOC) used 12 vCPU-hours.", "A calculation may also rest on runs that weren't added for it.", "Its runs, timed or not, include those on its pure end members."]}}